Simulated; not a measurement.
{"formula": "AgCrSe2", "space_group": "R3m", "property": "infrared spectrum", "method": {"name": "r²SCAN, from the harmonic vibrations at Γ and the Born charges, with those charges from Berry phases, and with the electronic permittivity in PBEsol+U (U = 2.8 eV on Cr)", "program": "dft", "known_error": "In our tests of r²SCAN on 200 measured infrared and Raman lines of 41 crystals, half of the frequencies were within 1.6% and nine in ten within 7%, soft ones worst, but no intensity was compared with a measurement; none of those tests was on a magnet."}, "notes": ["By symmetry, the optical modes are 3A1 + 3E, seen in both Raman and infrared spectra.", "The lines are at their harmonic, transverse frequencies. Stability away from Γ wasn't calculated. Intensities are areas, averaged over directions and for a mole of the formula as it's written. A relative one has the largest as 100. Brackets give the direction of the field that is absorbed. Only the main shares of the kinetic energy are given. A line with no motion named may still stretch bonds.", "The remaining notes are on the crystal's structure and ground state.", "r²SCAN can choose the wrong magnetic order, or give one to a crystal that really has none."], "caution": "Some of these results are doubtful; see the notes after them.", "structure": {"cell": {"a": 3.73, "c": 21.102}, "sites": [["Ag", "3a", 0, 0, 0], ["Cr", "3a", 0, 0, 0.151], ["Se", "3a", 0, 0, 0.4169], ["Se", "3a", 0, 0, 0.8801]], "relaxed_in": "r²SCAN", "starting_structure": "a measured one from the Crystallography Open Database"}, "values": {"infrared_active_lines": 6, "strongest_line_cm-1": 250, "its_intensity_km_per_mol": 443, "total_intensity_km_per_mol": 571, "highest_polar_longitudinal_frequency_cm-1": 288, "lines": [{"frequency_cm-1": 41, "symmetry": "E (⊥ c)", "relative_intensity": 4, "raman_active": true, "kinetic_energy": "Ag 65%, Se 24%"}, {"frequency_cm-1": 148, "symmetry": "E (⊥ c)", "relative_intensity": 9, "raman_active": true, "kinetic_energy": "Se 99%"}, {"frequency_cm-1": 153, "symmetry": "A1 (∥ c)", "relative_intensity": 8, "raman_active": true, "kinetic_energy": "Ag 56%, Se 38%", "motion": "stretches Ag–Se"}, {"frequency_cm-1": 204, "symmetry": "A1 (∥ c)", "relative_intensity": 0, "raman_active": true, "kinetic_energy": "Se 80%", "motion": "stretches Ag–Se and Cr–Se"}, {"frequency_cm-1": 250, "symmetry": "E (⊥ c)", "relative_intensity": 100, "raman_active": true, "kinetic_energy": "Cr 73%, Se 27%", "motion": "stretches Cr–Se"}, {"frequency_cm-1": 285, "symmetry": "A1 (∥ c)", "relative_intensity": 8, "raman_active": true, "kinetic_energy": "Cr 67%, Se 33%", "motion": "stretches Cr–Se"}]}, "ground_state": {"method": "r²SCAN", "program": "dft", "energy_above_hull_meV_per_atom": 0, "magnetic_order": "antiferromagnetic"}, "notes_on_the_results": {"notes": ["HSE06 gave no electronic permittivity. The response to a field didn't converge with the k-points of our usual mesh, and no finer one was run. So PBEsol stood in for HSE06, with a U of 2.8 eV on Cr. In our tests PBEsol+U's value was 8 to 34% above HSE06's in seven magnets, and 81% in one with a narrow gap, so it doesn't compare well with another crystal's in HSE06.", "The Born charges, as means over directions and each element's atoms, are 1.18 for Ag, 2.15 for Cr and −1.66 for Se.", "The remaining notes are on the crystal's structure and ground state.", "Learned potentials relaxed some other structures of this formula and put them higher, and DFT didn't calculate them, so one may still be lower.", "Without a U, the gap in r²SCAN of a compound with moments on an open d shell can be several times too narrow."]}, "run_times": {"this_property": ["r²SCAN finite-difference Γ-point phonons with their ground state (8 atoms, 169 k-points, spin-polarised): 4.9 min on 16 vCPUs (AMD EPYC).", "r²SCAN single point with Berry-phase polarisation, 9 runs (8 atoms, 10×10×10 k-mesh, spin-polarised): 71 s to 3.2 min each on 16 vCPUs (AMD EPYC), summing to 24 min.", "HSE06 single point (8 atoms, 64 k-points, spin-polarised): 1.8 min on 16 vCPUs (AMD EPYC).", "HSE06 DFPT permittivity and Born charges with their ground state (8 atoms, 64 k-points, spin-polarised): 17 min on 32 vCPUs (AMD EPYC).", "PBEsol+U single point, 13 runs (8 atoms, spin-polarised): from 8 s to 17 s (both of those: 49 k-points, light settings) on 4 vCPUs, summing to 2.7 min.", "PBEsol+U search for the lowest filling of the orbitals, 2 runs (8 atoms, 16 k-points, spin-polarised, light settings): 4 to 5 s each on 4 vCPUs (AMD EPYC).", "PBEsol+U single point with band energies, 2 runs (8 atoms, 256 k-points, spin-polarised): 38 s (bands at 25 k-points) and 72 s (bands at 89 k-points) on 4 vCPUs (AMD EPYC).", "PBEsol+U DFPT permittivity and Born charges with their ground state (8 atoms, 169 k-points, 1,176-point k-mesh for the field's response in a reduced basis, spin-polarised): 6.0 min on 32 vCPUs (AMD EPYC).", "Together these used 21 vCPU-hours."]}}